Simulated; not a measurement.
{"formula": "SrBi2Ta2O9", "space_group": "Cmc2_1", "property": "a dopant's or impurity's charge states, levels and formation energy", "of": {"defect": "Cd on Bi's site"}, "series": ["Guests on Bi's site in SrBi2Ta2O9 (Cmc2_1)", "Cd on Bi's site in different crystals"], "results": {"r²SCAN": {"method": {"name": "r²SCAN supercell at one k-point, searched from several starting structures in PBEsol, corrected for its size, and set against HSE06's band edges, with the energies of the states that are stable or nearly so from a larger supercell of 252 atoms", "program": "VASP 6.6.1 for the supercells and the alignment of the band edges, and our DFT code for the host's permittivities, gap in HSE06 and competing phases, with our own scripts for the search, the relaxations and the size correction", "known_error": "As it's run here, 23 levels of single acceptors were 0.20 eV from measured ones on average, or 48% of their mean depth, and mostly too deep. It gave no value for 1 more, which may be the harder ones. The tests of the method as it's run here weren't blind: the calculation, and our rules for which values count, were refined after results on those cases had been seen, though nothing was fitted to them. With earlier builds and no larger supercell, a blind test missed our pass mark on 15 acceptors, whose depths were 0.20 eV from measured ones on average (75% of the mean depth), and mostly too large. Formation energies were checked only for 8 interstitial 3d metals in Si, and were 0.43 eV (16%) from measured ones on average, and mostly too low.", "formation_energies": "They are VASP's, all lowered by 0.13 eV, which is our DFT code's difference from it on single points at a charge of −1, each with its own elements. That is because VASP's PAW files here are lighter."}, "values": {"host_band_gap_in_HSE06_eV": 3.77, "stable_charges": null, "transition_levels": [{"charges": "0/-1", "above_valence_band_eV": null, "below_conduction_band_eV": null}], "formation_energy_with_fermi_level_at_valence_band_top_eV": {"0": null, "-1": 2.65}, "formation_energy_with_fermi_level_in_mid_gap_eV": 0.77, "growth_for_these_energies": {"favours_the_defect": "most", "chemical_potentials_from_elements_at_0_K_eV": {"Cd": -1.42, "Bi": -1.73}, "in_equilibrium_with": ["O₂ gas at 1000 K and 1 bar", "solid CdO from the Materials Project", "solid SrTa₂O₆ from the Materials Project"]}}, "bader_charges": {"method": "Bader's partition of r²SCAN's density in our DFT code, on VASP's structures and spins, in units of e. They are usually much smaller than formal charges.", "by_the_cell's_charge": {"+1": {"guest": 1.38, "atom_that_it_replaces": 1.98, "nearest_neighbours": [{"element": "O", "count": 6, "mean_charge": -1.18, "in_the_perfect_crystal": -1.23}]}, "−1": {"guest": 1.37, "atom_that_it_replaces": 1.98, "nearest_neighbours": [{"element": "O", "count": 6, "mean_charge": -1.22, "in_the_perfect_crystal": -1.23}]}}}, "second_code": {"method": "Our DFT code repeated the stable states in r²SCAN as single points on VASP's structures and spins, with its own PAW files and its own energies of the elements. It then searched each for a lower electronic state, with the spin free and the atoms held. The structures, the band edges, any change in a larger supercell and any hydrogen-like estimate are taken from the first calculation, so those aren't checked.", "formation_energy_from_the_elements_in_mid_gap": {"VASP_eV": 1.21, "dft_eV": 1.08, "difference_as_percent": -10.7}, "search_by_charge": {"+1": "It found no state more than 0.05 eV lower.", "−1": "It found no state more than 0.05 eV lower."}}}, "HSE06": {"method": {"name": "HSE06 supercell at one k-point, with the atoms relaxed from where r²SCAN left them after a search in PBEsol, and corrected for its size, with r²SCAN's changes of energy in a larger supercell of 252 atoms", "program": "Our DFT code, after the semilocal runs in VASP 6.6.1, with our own scripts for the search, the relaxations and the size correction", "known_error": "As it's run here, 22 levels of single acceptors were 0.12 eV from measured ones on average, or 29% of their mean depth. It gave no value for 2 more, which may be the harder ones. The tests of the method as it's run here weren't blind: the calculation, and our rules for which values count, were refined after results on those cases had been seen, though nothing was fitted to them."}, "values": {"host_band_gap_eV": 3.76, "stable_charges": null, "transition_levels": [{"charges": "+1/-1", "above_valence_band_eV": null, "below_conduction_band_eV": null}]}}, "DD-RSH-CAM": {"method": {"name": "DD-RSH-CAM supercell at one k-point, with the atoms relaxed from where r²SCAN left them after a search in PBEsol, and corrected for its size, with r²SCAN's changes of energy in a larger supercell of 252 atoms", "program": "Our DFT code, after the semilocal runs in VASP 6.6.1, with our own scripts for the search, the relaxations and the size correction", "known_error": "As it's run here, 20 levels of single acceptors were 0.53 eV from measured ones on average, or 122% of their mean depth, and mostly too deep. We count that as a miss. It gave no value for 4 more, which may be the harder ones. The tests of the method as it's run here weren't blind: the calculation, and our rules for which values count, were refined after results on those cases had been seen, though nothing was fitted to them."}, "values": {"host_band_gap_eV": 4.43, "stable_charges": null, "transition_levels": [{"charges": "+1/-1", "above_valence_band_eV": null, "below_conduction_band_eV": null}]}}}, "agreement": "No functional gave this defect settled charges or levels, so there are none to compare.", "formation_energy_from_the_elements_in_mid_gap": {"about": "The guest comes from its element at 0 K, and any atom that it replaces returns to its own, so no compound limits their chemical potentials. The Fermi level is in the middle of HSE06's gap, and each method has its own lowest charge there. The elements have r²SCAN's structures and magnetic orders in each method, but for weak moments and moves worth under 0.05 eV, and any change that r²SCAN found in a larger supercell is added in each. Unless it's noted otherwise, the r²SCAN and rev-vdW-DF2 values are VASP's, shifted by our DFT code's difference from it on single points in r²SCAN. The HSE06 value comes from the same code and supercells as its levels, with no dispersion forces. The rev-vdW-DF2 value comes from single points in VASP on r²SCAN's structures and spins, at each charge within 0.5 eV of the lowest in r²SCAN. HSE06's and rev-vdW-DF2's formation energies haven't been checked against measurements.", "r²SCAN": {"program": "VASP, shifted towards our DFT code", "charge": -1, "energy_eV": 1.08}, "HSE06": {"program": "our DFT code", "charge": -1, "energy_eV": 1.03, "by_charge_with_fermi_level_at_valence_band_top_eV": {"−1": 2.91}}, "rev-vdW-DF2": {"program": "VASP, shifted towards our DFT code", "charge": -1, "energy_eV": 1.37}, "agreement": {"on_the_sign": "they agree", "spread_eV": 0.34, "spread_as_percent_of_the_mean_size": 29}}, "explaining_quantities": {"about": "These are for the first supercell, and the charges that came out stable, except those whose energy is only an estimate. Each functional relaxes from the last one's structure, and stops once it's predicted to gain under 8 meV more (16 in r²SCAN, after its first step), so distances may be a few hundredths of an Å off its own minimum, or still the last one's. One k-point can split bonds that should be equal, by as much as 6% for a soft centre in a narrow gap, and so a splitting of that size doesn't show a real distortion. A guest's move off its site may be false too. Orbitals are Kohn–Sham ones at the supercell's one k-point, which misses the band edges, and count from that functional's own valence-band top with no correction for the cell's charge, so they aren't transition levels. The nearest atoms needn't all be bonded.", "host_band_edges_on_r²SCAN's_structure_with_the_mean_potentials_aligned": {"r²SCAN": {"valence_band_top_eV": 0.0, "conduction_band_bottom_eV": 2.92}, "HSE06": {"valence_band_top_eV": -0.57, "conduction_band_bottom_eV": 3.2}}, "host_static_permittivity_in_r²SCAN_principal_values": [65.8, 75.7, 85.4], "r²SCAN": {"moments_and_shares": "within VASP's atomic spheres", "nearest_atoms_of_the_replaced_atom_Å": {"O": [2.18, 2.27, 2.32, 2.46, 2.53, 2.61]}, "by_charge": {"+1": {"is_settled": false, "nearest_atoms_Å": {"O": [2.25, 2.28, 2.34, 2.39, 2.48, 2.56]}, "guest_off_its_site_Å": 0.2, "largest_move_of_a_host_atom_Å": 0.58, "the_cell's_moment_μB": 0, "highest_filled_orbital": {"eV": 0.0, "percent_on_the_guest": 0}, "lowest_empty_orbital": {"eV": 1.05, "percent_on_the_guest": 0}}, "-1": {"is_settled": false, "nearest_atoms_Å": {"O": [2.27, 2.28, 2.3, 2.43, 2.46, 2.54]}, "guest_off_its_site_Å": 0.13, "largest_move_of_a_host_atom_Å": 0.23, "the_cell's_moment_μB": 0, "highest_filled_orbital": {"eV": 0.02, "percent_on_the_guest": 0}, "lowest_empty_orbital": {"eV": 3.23, "percent_on_the_guest": 0}}}}, "HSE06": {"moments_and_shares": "Hirshfeld's and Voronoi's, in our DFT code", "nearest_atoms_of_the_replaced_atom_Å": {"O": [2.13, 2.23, 2.31, 2.39, 2.55]}, "by_charge": {"+1": {"is_settled": false, "nearest_atoms_Å": {"O": [2.19, 2.25, 2.27, 2.44, 2.54, 2.67]}, "guest_off_its_site_Å": 0.22, "largest_move_of_a_host_atom_Å": 0.81, "the_cell's_moment_μB": 0, "highest_filled_orbital": {"eV": 0.0, "percent_on_the_guest": 0}, "lowest_empty_orbital": {"eV": 2.46, "percent_on_the_guest": 0}}, "-1": {"is_settled": false, "nearest_atoms_Å": {"O": [2.25, 2.25, 2.27, 2.35, 2.48, 2.66]}, "guest_off_its_site_Å": 0.14, "largest_move_of_a_host_atom_Å": 0.28, "the_cell's_moment_μB": 0, "highest_filled_orbital": {"eV": 0.03, "percent_on_the_guest": 0}, "lowest_empty_orbital": {"eV": 4.1, "percent_on_the_guest": 0}}}}, "DD-RSH-CAM": {"moments_and_shares": "Hirshfeld's and Voronoi's, in our DFT code", "nearest_atoms_of_the_replaced_atom_Å": {"O": [2.11, 2.2, 2.31, 2.34, 2.57]}, "by_charge": {"+1": {"is_settled": false, "nearest_atoms_Å": {"O": [2.16, 2.22, 2.24, 2.43, 2.63]}, "guest_off_its_site_Å": 0.24, "largest_move_of_a_host_atom_Å": 0.93, "the_cell's_moment_μB": 0, "highest_filled_orbital": {"eV": 0.0, "percent_on_the_guest": 0}, "lowest_empty_orbital": {"eV": 3.44, "percent_on_the_guest": 1}}, "-1": {"is_settled": false, "nearest_atoms_Å": {"O": [2.22, 2.25, 2.27, 2.29, 2.51, 2.77]}, "guest_off_its_site_Å": 0.13, "largest_move_of_a_host_atom_Å": 0.31, "the_cell's_moment_μB": 0, "highest_filled_orbital": {"eV": 0.04, "percent_on_the_guest": 0}, "lowest_empty_orbital": {"eV": 4.78, "percent_on_the_guest": 0}}}}}, "structure": {"host": {"relaxed_in": "r²SCAN", "relaxed_by": "our DFT code", "cell": {"a": 25.143, "b": 5.553, "c": 5.558}, "sites": [["Sr", "4a", 0, 0.2478, 0], ["Bi", "8b", 0.1999, 0.2819, 0.0875], ["Ta", "8b", 0.0833, 0.2521, 0.4973], ["O", "4a", 0, 0.2068, 0.4833], ["O", "8b", 0.0675, 0.4914, 0.7453], ["O", "8b", 0.0836, 0.0127, 0.2263], ["O", "8b", 0.1567, 0.317, 0.4776], ["O", "8b", 0.2503, 0.0204, 0.2961]], "starting_structure": "a measured one from the Crystallography Open Database"}, "defect_in_r²SCAN": {"supercell_vectors_Å": [[0.0, 0.0, -11.117], [0.0, 11.105, -5.558], [12.571, -2.776, 0.0]], "the_16_nearest_atoms_from_the_guest_by_charge_Å": {"+1, not settled": [["O", 1.16, 1.07, -1.6], ["O", 1.04, -1.62, 1.21], ["O", -1.21, 0.11, 2.01], ["O", 1.57, 1.1, 1.43], ["O", -1.25, 2.05, -0.65], ["O", 1.02, -1.73, -1.59], ["Bi", 2.15, -0.57, 2.74], ["Bi", -0.03, 2.29, 2.7], ["O", 3.44, -0.66, -0.67], ["O", -3.13, -1.58, 0.71], ["Bi", -0.15, 2.32, -2.76], ["Bi", 2.32, -0.42, -2.75], ["O", -1.24, 0.11, -3.41], ["Bi", 2.3, -2.85, -0.1], ["Bi", 2.5, 2.74, -0.06], ["O", -1.26, -3.43, -0.67]], "-1, not settled": [["O", 1.09, -1.57, 1.23], ["O", 1.32, 1.32, 1.31], ["O", 1.2, 1.12, -1.61], ["O", -1.18, 0.15, 2.12], ["O", -1.21, 2.05, -0.62], ["O", 1.07, -1.68, -1.59], ["O", -3.04, -1.56, 0.75], ["O", 3.47, -0.61, -0.59], ["Bi", -0.06, 2.35, 2.69], ["O", -1.2, 0.16, -3.37], ["Bi", 2.35, -0.38, 2.71], ["Bi", 2.41, 2.71, -0.01], ["Bi", -0.12, 2.35, -2.77], ["Bi", 2.36, -2.8, -0.02], ["Bi", 2.36, -0.38, -2.77], ["O", -1.2, -3.42, -0.61]]}}}, "notes": {"on all the methods": ["Charges from +1 to −1 were calculated, in a supercell of 112 atoms whose images lie 11.1 Å apart. There, at one mean-value k-point, away from Γ, VASP relaxed 48 defect structures with PBEsol, and then, with r²SCAN, the best at each charge that the defect held. A relaxation stops, often at its first step in the second functional, once it is predicted to gain under 4 meV more in the first or 8 meV in the second (16 after its first step), and that gain is counted. One that runs out of steps may have up to 50 meV left. The size correction (after Kumagai and Oba) uses a static permittivity of 66 to 85 by axis. Of the structures in PBEsol, 16 began from random distortions, at charges of +1 and −1. Where PBEsol left other forms near the best there, the lowest few were relaxed in r²SCAN too. Last, at +1, 16 in PBEsol began with two of the host's O atoms joined. That stage found no clearly lower state that is counted.", "This Cd has no valence electron left to give once the defect's charge is −1, so at +1 the further holes are on the host's atoms.", "Only the nearest neighbours are listed, so longer bonds may be left out.", "Every value leaves out spin–orbit coupling, which in r²SCAN narrows the host's gap by 0.02 eV (1%).", "The host was relaxed with its symmetry kept. On a coarser k-mesh that both codes took, VASP's gap with the supercell's PAW files differs from our DFT code's in HSE06 by −0.061 eV (−1.6%), and in DD-RSH-CAM by −0.062 eV (−1.4%). The conduction-band bottom is set by our DFT code's gap, so depths below it from VASP's cells would change by as much against VASP's own.", "DD-RSH-CAM's share of exact exchange comes from the electronic permittivity in r²SCAN, and wasn't made self-consistent. Fitted to the screening in the random-phase approximation on r²SCAN's bands, its inverse range is 1.40 Å⁻¹.", "The search can still miss a lower structure. In 91 settled defects of a random sample, twelve further random starting structures at each charge that they held lowered the least energy at some Fermi level by over 0.1 eV in 11, in r²SCAN's first supercell. The median of those falls was 0.4 eV (17% of the gap), and the largest 1.9 eV. Counting unstable charges too, 27 of 424 states fell by over 0.1 eV. This record's values include no such further random structures.", "To scale any error here, 0.1 eV is 2.7% of this crystal's gap in HSE06. The tests and other runs of ours that the methods' notes cite mostly used earlier builds of the programs."], "on r²SCAN": ["Aligned by the mean electrostatic potential, HSE06's valence-band top lies 0.57 eV below r²SCAN's, and its conduction-band bottom 0.28 eV above r²SCAN's, whose gap is 2.92 eV with the supercell's settings. Unless it is said below, a deep level stays put while those edges move, so its depth changes by that edge's shift.", "With r²SCAN, VASP also relaxed the states that are stable or nearly so in a larger supercell, of 252 atoms whose images lie 15.1 Å apart, and corrected them likewise. That changed their energies by +0.03 eV at +1 and −0.01 eV at −1. The results include those changes, while the structures are the first cell's. Any other charge takes the change of the nearest one that was repeated. Counting from the valence-band top, the first cell alone gave (+1/−1) unsettled at 0.88 eV.", "The level (0/−1) isn't settled: at a charge of 0, the search for a trapped hole found, as its lowest, one that has at most a quarter of its orbital on any one atom, and whose depth this method can't give. Such a carrier can still be a small polaron that one atom shares with its neighbours. By r²SCAN or r²SCAN+rVV10, with the self-interaction taken out, most that we examined had over two thirds of their orbital on seven atoms.", "At a charge of −1, it has 6 O at 2.27 to 2.54 Å, where Bi had 6 O at 2.16 to 2.65 Å. At a charge of +1, it has 6 O at 2.25 to 2.56 Å, where Bi had 6 O at 2.16 to 2.65 Å.", "These further numbers aren't settled. A state at a charge of 0 isn't counted, since a carrier might trap itself more deeply. If it is counted, then by r²SCAN's own states, at +1, 0 and −1, the metastable (0/−1) lies 0.16 eV above the valence-band top. A carrier in a wide orbital is counted from its band edge there, and moves with it from r²SCAN to HSE06. The energy of a hole in a wide orbital depends on the cell. At its one k-point, the perfect crystal's highest filled level lies 0.03 eV below the valence-band top. At a charge of 0 the search for a trapped hole found one that is bound by 0.68 eV, but only 24% of it lies on its leading atom. The distortion that traps the hole costs 0.83 eV, so that its light would peak at 2.25 eV.", "At a charge of +1, but for the move of the valence-band top to HSE06's, holes are bound hardly more deeply than in the perfect crystal, if at all, and may lie on the host. So that charge isn't counted. Whether a charge more positive than 0 is stable isn't known, since that turns on an energy that this method can't give.", "These numbers aren't settled, and are only for information. The charges that came out stable are +1 and −1. With the Fermi level at the valence-band top, the formation energy came out at 0.95 eV at a charge of +1 and 2.64 eV or less at 0. A bound isn't a run's energy, but that of the next charge with a weakly bound carrier added. Counted from the valence-band top, the runs put the level (+1/−1) at 0.85 eV.", "O₂ is taken as no richer than at 1000 K and 1 bar, and all else is at 0 K. With the Fermi level less than 1.12 eV below the conduction-band bottom its energy is below zero, so it would form until it had pushed the Fermi level back.", "In such a compound of Bi and Ta, HSE06's gap may be too wide as well as too narrow, and the levels' depths err with it. The edges' error also passes into the formation energies of charged states, and of those with a shallow or localised carrier.", "The chemical potentials rest on energies at 0 K in r²SCAN, by our DFT code, of the elements, the host and any competing phases, each relaxed within its symmetry and searched for lower magnetic states in small cells. Those phases were picked from lists of known and predicted crystals by earlier calculations and learned potentials' estimates, so one may have been missed. Unmeasured cells that seem to be only the host with a little of the guest weren't counted.", "Between the charges +1 and −1 this Cd's Bader charge changes by only 0.01 e, so the carriers that make that difference probably lie mostly on the host's atoms."], "on HSE06": ["Our DFT code then relaxed the perfect cell and three of the defect's structures in HSE06, on the same lattice. The perfect cell's atoms moved by up to 0.07 Å, which gained 0.29 eV, and the defect's structures were given the same moves beforehand. The valence-band top and the gap of 3.76 eV are HSE06's by our DFT code for the crystal's own cell, whose atoms were relaxed likewise, but on a k-mesh and with its symmetry kept. That narrowed the gap by 0.01 eV.", "The study in r²SCAN has these doubts. At a charge of +1, but for the move of the valence-band top to HSE06's, holes are bound hardly more deeply than in the perfect crystal, if at all, and may lie on the host. So that charge isn't counted. Whether a charge more positive than 0 is stable isn't known, since that turns on an energy that this method can't give. The hybrid started only from its structures, so a level beside a charge of +1 isn't settled here either.", "At each structure's end our DFT code searched for a lower electronic state, with the net spin free. The atoms were held in that search, so it can miss a state that is lower only once they have moved. For the states that count it found none more than 0.03 eV lower.", "With r²SCAN, VASP also relaxed the states that are stable or nearly so in a larger supercell, of 252 atoms whose images lie 15.1 Å apart, and corrected them likewise. That changed their energies by +0.03 eV at +1 and −0.01 eV at −1. HSE06 wasn't run in that cell, and its energies at those charges are given the same changes. Any other charge takes the change of the nearest one that was repeated.", "As the Fermi level rises through the gap, the defect's charge seems to go from +1 to −1. (+1/−1) isn't settled: at a charge of 0, the search for a trapped hole found, as its lowest, one that has at most a quarter of its orbital on any one atom, and whose depth this method can't give. Such a carrier can still be a small polaron that one atom shares with its neighbours. By r²SCAN or r²SCAN+rVV10, with the self-interaction taken out, most that we examined had over two thirds of their orbital on seven atoms. Whatever that state's energy, the charges +1 and −1 cross 0.84 eV above the valence-band top and 2.92 eV below the conduction-band bottom, so the acceptor level is at least that deep. The charge of +1 may not be stable at all, since the state at a charge of 0 may lie lower.", "Counting from the valence-band top, the study from r²SCAN's energies, in HSE06's gap of 3.77 eV on r²SCAN's structure, has (+1/−1) unsettled at 0.85 eV. Not all of that study's levels are settled.", "At a charge of −1, it has 6 O at 2.25 to 2.66 Å, where Bi had 6 O at 2.12 to 2.77 Å. At a charge of +1, it has 6 O at 2.19 to 2.67 Å, where Bi had 6 O at 2.12 to 2.77 Å, and one O atom has moved 0.8 Å away from the defect's site.", "The defect's own relaxation in HSE06 gained 0.20 eV at +1 and 0.03 eV at −1.", "These further numbers aren't settled. A state at a charge of 0 isn't counted, since a carrier is held only weakly or loosely, and a distortion that wasn't calculated might trap it. If it is counted, then by HSE06's own states, at +1, 0 and −1, the metastable (0/−1) lies 0.56 eV above the valence-band top, and the uncounted state at a charge of 0 misses being stable by 0.28 eV.", "In such a compound of Bi and Ta, HSE06's gap may be too wide as well as too narrow, and the levels' depths err with it."], "on DD-RSH-CAM": ["Our DFT code then relaxed the perfect cell and three of the defect's structures in DD-RSH-CAM, on the same lattice. The perfect cell's atoms moved by up to 0.13 Å, which gained 1.06 eV, and the defect's structures were given the same moves beforehand. The valence-band top and the gap of 4.43 eV are DD-RSH-CAM's by our DFT code for the crystal's own cell, whose atoms were relaxed likewise, but on a k-mesh and with its symmetry kept. That narrowed the gap by 0.03 eV. DD-RSH-CAM's share of exact exchange falls from 100% at short range to 19% at long range, which is the inverse of the crystal's electronic permittivity, and is half way between at 0.3 Å. Where a band edge is made of d levels whose shell isn't full, DD-RSH-CAM's gap can be far too wide: by 1 to 3 eV in the monoxides from MnO to NiO (Liu et al., 2020, J. Phys.: Condens. Matter 32, 015502). In our tests it is 0.7 eV too wide in TiO₂, whose shell is empty, and in LiCoO₂, whose cobalt has no moment, it is 6.5 eV where HSE06 gives 4.2.", "The study in r²SCAN has these doubts. At a charge of +1, but for the move of the valence-band top to HSE06's, holes are bound hardly more deeply than in the perfect crystal, if at all, and may lie on the host. So that charge isn't counted. Whether a charge more positive than 0 is stable isn't known, since that turns on an energy that this method can't give. The hybrid started only from its structures, so a level beside a charge of +1 isn't settled here either.", "At each structure's end our DFT code searched for a lower electronic state, with the net spin free. The atoms were held in that search, so it can miss a state that is lower only once they have moved. For the states that count it found none more than 0.03 eV lower.", "With r²SCAN, VASP also relaxed the states that are stable or nearly so in a larger supercell, of 252 atoms whose images lie 15.1 Å apart, and corrected them likewise. That changed their energies by +0.03 eV at +1 and −0.01 eV at −1. DD-RSH-CAM wasn't run in that cell, and its energies at those charges are given the same changes. Any other charge takes the change of the nearest one that was repeated.", "As the Fermi level rises through the gap, the defect's charge seems to go from +1 to −1. (+1/−1) isn't settled: at a charge of 0, the search for a trapped hole found, as its lowest, one that has at most a quarter of its orbital on any one atom, and whose depth this method can't give. Such a carrier can still be a small polaron that one atom shares with its neighbours. By r²SCAN or r²SCAN+rVV10, with the self-interaction taken out, most that we examined had over two thirds of their orbital on seven atoms. Whatever that state's energy, the charges +1 and −1 cross 1.28 eV above the valence-band top and 3.15 eV below the conduction-band bottom, so the acceptor level is at least that deep. The charge of +1 may not be stable at all, since the state at a charge of 0 may lie lower.", "Counting from the valence-band top, the study from r²SCAN's energies, in HSE06's gap of 3.8 eV, has (+1/−1) unsettled at 0.85 eV. Not all of that study's levels are settled.", "At a charge of −1, it has 5 O at 2.22 to 2.51 Å, where Bi had 5 O at 2.09 to 2.59 Å. At a charge of +1, it has 5 O at 2.16 to 2.63 Å, where Bi had 5 O at 2.09 to 2.59 Å, and one O atom has moved 0.9 Å off its site.", "The defect's own relaxation in DD-RSH-CAM gained 0.44 eV at +1 and 0.08 eV at −1.", "These further numbers aren't settled. A state at a charge of 0 isn't counted, since a carrier is held only weakly or loosely, and a distortion that wasn't calculated might trap it. If it is counted, then by DD-RSH-CAM's own states, at +1, 0 and −1, the metastable (0/−1) lies 1.00 eV above the valence-band top, and the uncounted state at a charge of 0 misses being stable by 0.28 eV."]}, "run_times": ["HSE06 single point, with a search for lower states, in our DFT code (112 atoms): 852 s on 8 vCPUs (AMD EPYC).", "HSE06 relaxation, with a search for lower states, in our DFT code, 4 runs (112 atoms): 1,200 to 13,492 s each on 8 vCPUs (AMD EPYC, Intel Xeon).", "HSE06 band edges of the host in our DFT code (28 atoms): 61 s on 16 vCPUs (AMD EPYC).", "HSE06 relaxation of the host's own cell in our DFT code (28 atoms): 318 s on 8 vCPUs (AMD EPYC).", "HSE06 band edges of the host in our DFT code (28 atoms): 111 s on 8 vCPUs (AMD EPYC).", "DD-RSH-CAM single point, with a search for lower states, in our DFT code (112 atoms): 1,713 s on 8 vCPUs (AMD EPYC).", "DD-RSH-CAM relaxation, with a search for lower states, in our DFT code, 4 runs (112 atoms): 2,359 to 7,565 s each on 8 vCPUs (AMD EPYC, Intel Xeon).", "DD-RSH-CAM band edges of the host in our DFT code (28 atoms): 129 s on 16 vCPUs (AMD EPYC).", "DD-RSH-CAM relaxation of the host's own cell in our DFT code (28 atoms): 524 s on 8 vCPUs (AMD EPYC).", "DD-RSH-CAM band edges of the host in our DFT code (28 atoms): 783 s on 8 vCPUs (Intel Xeon).", "HSE06 single point of a reference in our DFT code, 2 runs (2 atoms): 30 to 36 s each on 8 vCPUs (AMD EPYC).", "r²SCAN single point, with a search for lower states, in our DFT code, 3 runs (112 atoms): 195 to 960 s each on 8 vCPUs (AMD EPYC, Intel Xeon).", "r²SCAN single point of a reference in our DFT code, 2 runs (2 atoms): 3 to 5 s each on 8 vCPUs (AMD EPYC)."]}